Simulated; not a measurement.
{"formula": "KYW2O8", "space_group": "C2/c", "property": "refractive index and optical absorption", "method": {"name": "r²SCAN by independent particles, moved to HSE06's gap, without excitons, local fields, phonons or spin–orbit coupling", "program": "dft", "known_error": "In our tests on 54 crystals with direct gaps over 1.2 eV, it missed the refractive index measured below the gap by 3% on average, while Abbe numbers were about a quarter too high, and absorption near the edge was often only half the measured."}, "notes": ["If p, d or f levels of W form a band edge, spin–orbit coupling mixes them, which can brighten a weak or forbidden transition, though not one that parity forbids, and can shrink the spread between polarisations.", "The onsets share the error of HSE06's gap. In our tests on 35 oxides of early transition metals to which it gave over 4 eV, HSE06's gap was always wider than the measured one, mostly an edge of absorption, by 1.0 eV on average.", "Coordinates of k are in the reciprocal axes of the conventional cell.", "The remaining notes are on the crystal's structure and ground state.", "In a wide-gap oxide of Ti, V, Nb, Ta, Mo or W, the gap in r²SCAN is typically 0 to 15% below the measured edge of absorption, by our tests."], "caution": "The crystal's structure or ground state is in some doubt; see the notes after the results.", "structure": {"cell": {"a": 10.662, "b": 10.365, "c": 7.551, "beta": 130.82}, "sites": [["K", "4e", 0, 0.2009, 0.25], ["Y", "4e", 0, 0.7722, 0.25], ["W", "8f", 0.1966, 0.5007, 0.736], ["O", "8f", 0.0236, 0.3919, 0.9707], ["O", "8f", 0.126, 0.0812, 0.6881], ["O", "8f", 0.1912, 0.4245, 0.4435], ["O", "8f", 0.2253, 0.1573, 0.126]], "relaxed_in": "r²SCAN", "starting_structure": "a calculated one from the Materials Project"}, "values": {"refractive_index_at_long_wavelengths": 2.05, "electronic_permittivity": 4.2, "refractive_index_at_589_nm": 2.1, "refractive_index_at_589_nm_by_polarisation": {"at 63° from c": 2.07, "at 22° from a": 2.11, "along b": 2.11}, "birefringence_at_long_wavelengths": 0.046, "birefringence_at_589_nm": 0.049, "abbe_number": 31, "onset_of_direct_absorption_at_1_per_μm_eV": 5.32, "onset_above_band_gap_eV": 0.14, "onset_of_direct_absorption_at_10_per_μm_eV": 5.43, "direct_absorption_at_589_nm_per_μm": 0, "efficiency_of_an_ideal_solar_cell_0.5_μm_thick_by_direct_absorption_percent": 0.0}, "measured": ["Measured: refractive index 2.01 (monoclinic I2/c, at 1000 nm, middle principal value).", "Measured: refractive index 2.011 (at 1060 nm, middle principal value, Sellmeier fit to minimum-deviation measurements).", "Measured: refractive index 1.975 (at 1060 nm, least principal value, Sellmeier fit to minimum-deviation measurements)."], "ground_state": {"method": "r²SCAN", "program": "dft", "energy_above_hull_meV_per_atom": 0, "magnetic_order": "none"}, "notes_on_the_results": {"notes": ["Every transition is moved up by 1.06 eV, which makes the least direct gap 5.19 eV, as in HSE06. That is also its band gap, to within 0.02 eV.", "The transition across r²SCAN's least direct gap, at a point near k = (0, 0.56, 0), is forbidden or nearly so: its Kane energy 2|p|²/m is under 0.01 eV. The first transition at that point whose mean Kane energy is 1 eV or more lies 1.03 eV higher.", "Some polarisation reaches 1 per μm at 5.31 eV, and at 5.40 eV all of them do, a spread of 0.09 eV. The first polarisation lies at 20° from a and the last at 11° from c, 80° apart.", "Up to 12 eV, the mean ε₂, smoothed, has peaks of 7.8 at 6.4 eV and 4.9 at 10.7 eV.", "The remaining notes are on the crystal's structure and ground state.", "Learned potentials relaxed some other structures of this formula and put them higher, and DFT didn't calculate them, so one may still be lower."]}, "run_times": {"this_property": ["HSE06 single point with band energies (24 atoms, 16 k-points, bands at 3 k-points): 24 s on 16 vCPUs (AMD EPYC).", "r²SCAN single point with independent-particle optics, 2 runs (24 atoms, 60 k-points): 33 s (1 k-point for the optics, 71 empty bands) and 11 min (100 empty bands) on 4 vCPUs (AMD EPYC).", "Together these used 54 vCPU-minutes."]}}